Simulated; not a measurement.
{"formula": "Cu3PSe4", "space_group": "I-42m", "property": "dielectric response", "method": {"name": "r²SCAN perturbation theory, at 0 K", "program": "dft", "known_error": "In our tests against measurements, in r²SCAN, electronic permittivities were typically 5% off (81 crystals)."}, "notes": ["The remaining notes are on the crystal's structure and ground state.", "r²SCAN puts Cu's and Ag's filled d levels too high, so such a compound's gap is typically 0.6 to 1.1 eV too narrow, and can close."], "caution": "Some of these results are doubtful; see the notes after them.", "structure": {"cell": {"a": 5.497, "c": 10.826}, "sites": [["Cu", "2a", 0, 0, 0], ["Cu", "4d", 0, 0.5, 0.25], ["P", "2b", 0, 0, 0.5], ["Se", "8i", 0.239, 0.239, 0.3767]], "relaxed_in": "r²SCAN", "starting_structure": "a calculated one from the Open Quantum Materials Database"}, "values": {"static_permittivity": null, "electronic_permittivity": null, "ionic_permittivity": null, "refractive_index": null, "principal_refractive_indices": null, "birefringence": null, "reflectance_below_the_gap": null, "electronic_polarisability_Å3_per_formula_unit": null, "static_permittivity_tensor": null, "electronic_permittivity_tensor": null, "born_charges_e": null, "infrared_active_frequencies_cm-1": null, "permittivity_that_each_adds": null, "other_optical_frequencies_cm-1": null, "highest_polar_longitudinal_frequency_cm-1": null}, "ground_state": {"method": "r²SCAN", "program": "dft", "energy_above_hull_meV_per_atom": 0, "magnetic_order": "none"}, "notes_on_the_results": {"notes": ["The k-mesh may be coarse for the vibrations. It wasn't refined further, since a small error in their forces would change the static permittivity by under 4%.", "The numbers that follow are only as calculated, and are too unsure to count as results. In r²SCAN the least direct gap is only 0.28 eV, under our limit of 0.3 eV, below which the response to a field may not be converged.", "Electronic permittivity ε∞, with the ions held: 15.01 in the plane of a and b and 15.80 along c, with a mean of 15.27. Well below the gap and above the vibrations, the mean gives a refractive index of 3.908, and the birefringence is 0.101, with the higher index for a field along c. The least direct gap is only 0.28 eV in r²SCAN, whose gaps are usually too narrow, so the electronic permittivity and the figures that grow with it may be too large. In our tests r²SCAN's ε∞ was 7% above measurement in GaAs, but 29% in Cu₂O, whose band edge has d states.", "Born charges in e, as means over directions: Cu1 +0.90 (principal values +0.69, +1.00 and +1.00), Cu2 +0.92, P +2.35, Se −1.27 (principal values −2.14, −0.94 and −0.74).", "Static permittivity, with the ions free and the cell held: 17.0 in the plane of a and b and 16.9 along c, with a mean of 16.9. Of the 1.67 that the ions add to the mean permittivity, 0.48 comes from the vibration at 332 cm⁻¹ (kinetic energy 85% P and 14% Se), 0.39 from that at 97 cm⁻¹ (51% Cu and 41% Se) and 0.28 from that at 147 cm⁻¹ (75% Cu and 24% Se). The polar vibrations' mean frequency, weighted by what each adds and taken over inverse squares, is 155 cm⁻¹.", "Optical vibrations at Γ, without the longitudinal shift, in cm⁻¹: 55* (×2), 71, 97* (×2), 102*, 147* (×2), 162*, 180, 183, 184*, 191* (×2), 194, 199* (×2), 227, 332* (×2), 354*. Those marked * are infrared-active. The lowest optical vibration's kinetic energy is 61% Cu and 38% Se, and the highest one's 84% P and 14% Se. With the field that a long polar wave brings, the highest frequency in any direction is 361 cm⁻¹."]}, "run_times": {"this_property": ["r²SCAN DFPT Γ-point phonons, permittivity and Born charges with their ground state (8 atoms, 245 k-points, further k-points of its own for the field's response): 82 s on 16 vCPUs (AMD EPYC)."]}}